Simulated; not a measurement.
{"formula": "MgMnWO6", "space_group": "P4_2nm", "property": "altermagnetism and spin splitting", "method": {"name": "r²SCAN+U (U = 1.7 eV on Mn and 3 eV on W)", "program": "dft", "known_error": "Its classing of a given order agreed with a second analysis for all 137 antiferromagnets in our tests, so it is as sure as the calculated order and structure."}, "notes": ["The values leave out spin–orbit coupling.", "The remaining notes are on the crystal's structure and ground state.", "In our tests on oxides, the gap in r²SCAN with a U missed measured ones by 0.5 eV on average, and was about as often too wide as too narrow.", "r²SCAN+U can choose the wrong magnetic order, or give one to a crystal that really has none."], "structure": {"cell": {"a": 4.582, "c": 8.852}, "sites": [["Mg", "2a", 0, 0, 0], ["Mn", "2a", 0, 0, 0.3293], ["W", "2a", 0, 0, 0.667], ["O", "4c", 0.1848, 0.1848, 0.4954], ["O", "4c", 0.2024, 0.2024, 0.1739], ["O", "4c", 0.2072, 0.2072, 0.8169]], "relaxed_in": "r²SCAN+U (U = 1.7 eV on Mn and 3 eV on W)", "starting_structure": "a calculated one from the Alexandria database"}, "values": {"is_altermagnet": false, "largest_spin_moment_within_a_sphere_μB": 2.59, "best_other_order_less_best_altermagnet_meV_per_magnetic_atom": -12}, "ground_state": {"method": "r²SCAN+U", "program": "dft", "energy_above_hull_meV_per_atom": 61, "magnetic_order": "antiferromagnetic"}, "notes_on_the_results": {"notes": ["In the calculated order, spins are opposed in all of the Mn–Mn pairs at 4.58 Å and in half at 5.48 Å. The real crystal's pattern can be another.", "It isn't an altermagnet, since a translation takes one spin's atoms to the other's, which makes the two spins' bands the same at every k-point. Of the orders that were searched, the best altermagnet lies 12 meV per Mn higher. That compares the best order of each sort on the structure and k-points of the search's rougher runs, and so leaves out what each gains by relaxing."]}}